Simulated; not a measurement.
{"series": "recombinative desorption, as the site's atoms change (reaction: Cl* + H* → HCl(g); crystal: Si; face: (001)-2×1; cover of the other sites: H; site: facing atoms of two dimer rows)", "what_changes": "the site's atoms", "about": "These values are gathered from the members' own records, and the series may have further members that aren't given here. A pair of members is compared in the methods that have both. The methods disagree on it if two put it in opposite orders, each by more than any stated margin, and it's otherwise too close to tell if one is within that margin. Signs are counted likewise. A percentage is null where the mean size is within the margin. Agreement between methods doesn't show that they're right.", "quantities": [{"quantity": "the reaction energy, in eV", "methods_and_checks": ["Plane-wave PAW DFT on slabs in the DFT code, with no zero-point terms. A learned potential proposed the structures, r²SCAN+rVV10 converged them, and any other method is a single point on those. This sort of step missed our check against measurements. Against 6 measured barriers to the desorption of H₂ from Si, Ge and diamond, and of HCl and HBr from Ge, with zero-point terms added and the lowest of our mechanisms for each, r²SCAN+rVV10 was off by 0.33 eV on average (15% of their mean size), and too high in 4. On the same structures the error was 0.34 eV (15%) in HSE06-D3(BJ), 0.43 eV (19%) in rev-vdW-DF2, 0.49 eV (21%) in RPBE. Of 8 differences over 0.3 eV between those cases, r²SCAN+rVV10 had the right sign in 8, and was off by 0.63 eV (39%) on average. Most of the references rest on desorption peaks with an assumed prefactor, and are uncertain by about 15%. The largest misses, on diamond, are each for one mechanism. RPBE has no dispersion term, so can put a state that dispersion binds, as it does a large adsorbed molecule, far too high. The methods' agreement is therefore also counted without it."], "members": [{"member": "at facing atoms of two dimer rows (Ge–Cl and Ge–H)", "note": "Its own record lists a doubt.", "r²SCAN+rVV10": 2.44, "HSE06-D3(BJ)": 2.46, "rev-vdW-DF2": 2.34, "RPBE": 2.0}, {"member": "at facing atoms of two dimer rows (Si–Cl and Ge–H)", "note": "Its own record lists a doubt.", "r²SCAN+rVV10": 2.9, "HSE06-D3(BJ)": 2.91, "rev-vdW-DF2": 2.82, "RPBE": 2.46}, {"member": "at facing atoms of two dimer rows (Si–Cl and Si–H)", "note": "Its own record lists a doubt.", "r²SCAN+rVV10": 3.19, "HSE06-D3(BJ)": 3.18, "rev-vdW-DF2": 3.15, "RPBE": 2.8, "ωB97M-V": 3.54}], "agreement": {"margin": 0.03, "all methods but RPBE": {"on_each_member's_sign": {"agree": 3, "disagree": 0}, "on_each_pair's_order": {"agree": 3, "disagree": 0}}, "all methods": {"on_each_member's_sign": {"agree": 3, "disagree": 0}, "on_each_pair's_order": {"agree": 3, "disagree": 0}}, "HSE06-D3(BJ) against r²SCAN+rVV10": {"on_each_member's_sign": {"agree": 3, "disagree": 0}, "on_each_pair's_order": {"agree": 3, "disagree": 0}, "mean_difference": 0.00667, "mean_absolute_difference_as_percent_of_the_mean_size": 0.5, "mean_absolute_difference_in_changes_between_members_as_percent_of_their_mean_size": 4.0}, "rev-vdW-DF2 against r²SCAN+rVV10": {"on_each_member's_sign": {"agree": 3, "disagree": 0}, "on_each_pair's_order": {"agree": 3, "disagree": 0}, "mean_difference": -0.0733, "mean_absolute_difference_as_percent_of_the_mean_size": 2.6, "mean_absolute_difference_in_changes_between_members_as_percent_of_their_mean_size": 8.0}, "RPBE against r²SCAN+rVV10": {"on_each_member's_sign": {"agree": 3, "disagree": 0}, "on_each_pair's_order": {"agree": 3, "disagree": 0}, "mean_difference": -0.423, "mean_absolute_difference_as_percent_of_the_mean_size": 14.9, "mean_absolute_difference_in_changes_between_members_as_percent_of_their_mean_size": 6.7}}}]}